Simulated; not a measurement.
{"formula": "BiO2", "space_group": "R3m", "property": "magnetic ground state among collinear orders", "method": {"name": "r²SCAN", "program": "dft", "known_error": "On oxides and halides that come out as metals without a U in our tests, it told rightly whether a magnet has a net moment or is an antiferromagnet in 25 of 44, and gave moments to 32 of 38 that have no magnetic order. Its competing phases and elements may have used any of our builds. Put on one zero, their energies agreed within 0.13 meV per atom in nine of ten, but about one magnetic run in fifty ended in another state."}, "notes": ["The moments are spins alone, and a site's is that within a sphere whose radius is about 0.4 of its atom's shortest bond.", "A label such as Bi2 counts that element's sites, in the structure's order.", "The values with spin–orbit coupling rest on a further run, with no atom moved and the spins started along c. All the others leave it out.", "Without a U, r²SCAN can turn an insulating oxide or halide with moments into a metal.", "r²SCAN can give a metal moments that are too large, or that the real one lacks, and can choose the wrong order."], "caution": "Some of these results are doubtful; see the notes after them.", "structure": {"cell": {"a": 7.782, "c": 9.617}, "sites": [["Bi", "3a", 0, 0, 0], ["Bi", "9b", 0.1664, 0.8336, 0.3374], ["O", "3a", 0, 0, 0.2968], ["O", "3a", 0, 0, 0.7879], ["O", "9b", 0.1415, 0.8585, 0.0762], ["O", "9b", 0.1435, 0.8565, 0.5741]], "relaxed_in": "r²SCAN", "starting_structure": "a calculated one from the Materials Project"}, "values": {"magnetic_order": "ferromagnetic", "kind_of_order_is_decided_in_this_method": true, "net_moment_μB_per_formula_unit": 0.5, "magnetisation_T": 0.14, "site_moments_μB": {"Bi2": 0.08, "O1": 0.34, "O2": 0.07, "O3": 0.07, "O4": 0.34}, "spin_polarisation_at_fermi_level_percent": -92, "whole_band_gap_of_the_insulating_spin_eV": 1.0, "with_spin_orbit": {"sizes_of_spin_moments_μB": {"O": {"from": 0.07, "to": 0.35}}, "net_spin_moment_μB_per_formula_unit": 0.5}, "without_it_on_the_same_k_points": {"sizes_of_spin_moments_μB": {"O": {"from": 0.07, "to": 0.35}}, "net_spin_moment_μB_per_formula_unit": 0.5}, "list_of_orders": [{"order": "parallel spins", "energy_meV_per_magnetic_atom": 0}, {"order": "spins opposed in all of the O1–O1 pairs at 5.52 Å (0.3 μB on only 1/4 of the O)", "energy_meV_per_magnetic_atom": 20}, {"order": "no moments", "energy_meV_per_magnetic_atom": 26}]}, "ground_state": {"method": "r²SCAN", "program": "dft", "energy_above_hull_meV_per_atom": 124}, "notes_on_the_results": {"notes": ["By their coarse meshes of k-points, the list's energies can be several meV off.", "The polarisation is averaged over about 0.1 eV, and is negative since it favours the minority spin.", "The crystal lies 124 meV per atom above another structure of this formula, a measured one (COD 9009765) in space group C2/c.", "This is the lowest state found from seven collinear starts. The list's distances and energies, per magnetic atom, are from rougher runs with fewer k-points, on the structure relaxed from parallel spins. With the two compared states relaxed and with the full k-points, the best other state lies 19.7 meV per magnetic atom higher. The atoms that count as magnetic here are half of the O.", "It is a half-metal, with its gap in the majority spin. The polarisation's average reaches an edge of that gap, so the polarisation isn't a half-metal's 100% in the other spin, and the crystal may only be near one."]}}